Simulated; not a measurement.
{"material": "amorphous Ge₄₅Ga₁₆Se₃₉", "family": "infrared chalcogenide glasses", "design": {"base": "Ge", "second": "Se", "second_percent": 39, "third": "Ga", "third_percent": 16, "fourth": null, "fourth_percent": 0}, "nominal_atomic_percent": {"Ga": 16.0, "Ge": 45.0, "Se": 39.0}, "method": "One cell of this glass, which learned potentials quenched from the melt and DFT then relaxed. One cell's values scatter about the glass's. The melts were cooled under a load, which was chosen to bring six trial glasses near their measured densities. So fast a quench leaves more disorder than a real glass has, and the composition may really crystallise or unmix. VASP then calculated the cells in r²SCAN+rVV10 at one k-point, without spin. A cell counts as relaxed if no force is over 0.15 eV/Å. A learned potential proposes how the ions follow a strain or a field, and directions in which it slides are pinned. That can leave one cell's modulus a fifth too high. The moduli are Voigt's averages, an upper bound. Neighbours are counted within 0.4 Å of the sum of their covalent radii but not across four-membered rings, and their means are over the atoms. The mean bond length averages each kind of bond's median. The formation energy is from the elements' crystals and molecules, whose runs had their own cutoff and k-meshes, with no correction. The electrons' responses are plain r²SCAN's. The spectrum is of independent electrons on a finer mesh, with the empty bands raised by HSE06's shift. Tauc's line is fitted where α is 100,000 to 400,000 per cm. The index is at 1550 nm, from that spectrum alone. The index leaves out the defects' absorption, below the Tauc gap or under 0.25 eV in r²SCAN. A nearly gapless cell's index can be a fifth from the others'.", "check_against_measurements": {"summary": "Against measurements on chalcogenide films and glasses, this method's mean error, and its root-mean-square error in a change, were: density 3% low and 4% (32 cases, and 1 with no value); Young's modulus 14% low and 20% (32 cases); index 7% high and 11% (18 cases); dielectric constant κ 4% high and 24% (8 cases, and 2 with no value); Tauc gap 22% low and 29% (27 cases). Over amorphous materials of all sorts, they were 1% high and 2% for 50 bond lengths, and 1% high and 13% for 53 coordination numbers. Between like materials the Tauc gap did no better than predicting no change. There were too few cases to judge dielectric constant κ. No formation energy or thermal conductivity was compared.", "properties": {"density": {"bar": "met", "least_change_taken_as_resolved": "10%"}, "Young's modulus": {"bar": "missed, with an error in a change of 20%, against a bar of 13% and 44% for predicting no change", "least_change_taken_as_resolved": "22%"}, "refractive index": {"bar": "missed, with an error in a change of 11%, against a bar of 3.5% and 22% for predicting no change", "least_change_taken_as_resolved": "13%"}, "mean bond length": {"bar": "missed, with an error in a change of 2.7% among films, against a bar of 2% and 22% for predicting no change", "least_change_taken_as_resolved": "4%"}, "mean coordination number": {"bar": "missed, with an error in a change of 13% (15% among films), against a bar of 10% and 69% for predicting no change", "least_change_taken_as_resolved": "17%"}}, "failed": {"Tauc gap, between like materials": "an error in a change of 29%, against a bar of 9% and 24% for predicting no change"}}, "atoms_in_the_cell": {"Ga": 16, "Ge": 45, "Se": 39}, "density_g_per_cm3": 4.937, "youngs_modulus_gpa": 53.981, "mean_coordination": 3.44, "mean_bond_length_angstrom": 2.474, "formation_energy_ev_per_atom": -0.197, "bulk_modulus_gpa": 36.747, "shear_modulus_gpa": 21.503, "failures": [], "structure_from_the_learned_potential": {"cubic_cell_side_angstrom": 13.619, "positions_angstrom": {"Ga": [[7.123, 9.833, 10.621], [4.043, 3.939, 7.408], [13.402, 13.037, 9.535], [10.745, 5.82, 2.352], [11.652, 6.377, 12.467], [0.953, 1.907, 1.315], [11.623, 9.674, 4.095], [5.024, 11.619, 1.183], [11.623, 3.237, 7.231], [12.89, 12.17, 13.208], [10.311, 2.606, 0.442], [6.303, 0.988, 1.786], [0.882, 3.281, 9.522], [10.691, 7.021, 6.887], [4.374, 7.515, 8.311], [8.024, 7.793, 3.94]], "Ge": [[13.466, 5.018, 13.56], [2.564, 4.621, 10.688], [7.705, 8.117, 12.362], [9.721, 12.947, 8.1], [4.105, 9.942, 2.787], [6.54, 5.944, 12.827], [4.652, 10.391, 11.068], [0.116, 10.356, 11.774], [0.93, 10.898, 9.5], [7.391, 4.653, 1.206], [0.708, 5.761, 6.945], [4.097, 9.777, 7.199], [4.568, 3.532, 9.763], [9.819, 2.221, 2.895], [6.983, 13.336, 12.086], [11.588, 9.379, 11.014], [9.06, 1.737, 9.031], [0.418, 7.167, 8.892], [1.798, 10.31, 3.676], [10.431, 11.491, 10.184], [2.401, 4.819, 13.127], [5.134, 10.538, 4.966], [8.447, 1.81, 12.514], [5.139, 1.154, 10.247], [5.181, 13.026, 4.898], [0.602, 12.464, 3.298], [7.078, 1.04, 5.773], [2.329, 6.895, 5.467], [7.042, 8.554, 7.01], [6.4, 4.886, 10.62], [3.477, 0.137, 8.671], [3.317, 8.351, 11.765], [10.819, 0.423, 4.372], [12.537, 1.25, 5.98], [3.354, 0.562, 6.135], [11.967, 7.085, 10.174], [3.369, 11.272, 9.069], [2.608, 6.945, 9.892], [0.252, 9.304, 7.68], [5.01, 7.886, 1.726], [1.096, 0.694, 4.903], [1.275, 6.987, 1.806], [4.217, 6.651, 13.331], [2.02, 9.329, 5.948], [11.779, 12.047, 3.238]], "Se": [[7.435, 2.226, 3.463], [10.329, 8.481, 12.938], [1.435, 8.923, 13.101], [13.098, 5.28, 2.332], [4.538, 2.565, 5.524], [1.169, 13.102, 1.008], [12.164, 12.968, 7.441], [11.777, 13.41, 11.305], [7.5, 10.005, 4.788], [9.224, 3.084, 7.048], [1.567, 0.944, 10.016], [0.022, 8.937, 2.816], [12.744, 2.619, 13.345], [12.228, 5.349, 5.871], [6.777, 9.254, 0.7], [6.907, 0.602, 8.649], [2.964, 2.638, 0.252], [11.561, 9.3, 6.575], [6.512, 6.994, 9.337], [9.876, 4.362, 3.986], [10.093, 8.167, 2.727], [8.486, 6.636, 6.008], [8.15, 10.18, 8.466], [9.924, 5.088, 0.159], [9.051, 12.913, 5.513], [7.322, 12.611, 1.014], [12.16, 3.431, 9.55], [8.552, 3.548, 10.729], [4.474, 6.131, 6.331], [6.285, 6.366, 3.114], [0.751, 2.629, 3.57], [10.977, 12.05, 1.01], [10.006, 6.491, 9.06], [8.659, 11.453, 11.813], [4.246, 0.072, 2.676], [1.556, 3.536, 7.153], [2.792, 5.939, 3.379], [3.971, 12.031, 12.67], [6.292, 2.551, 13.53]]}}, "structure_relaxed_by_dft": {"cubic_cell_side_angstrom": 13.591, "positions_angstrom": {"Ga": [[7.016, 9.855, 10.816], [4.042, 3.904, 7.367], [13.349, 13.026, 9.577], [10.79, 5.802, 2.347], [11.611, 6.313, 12.389], [0.977, 1.865, 1.237], [11.593, 9.663, 4.098], [5.048, 11.672, 1.255], [11.588, 3.266, 7.19], [12.791, 12.23, 13.077], [10.26, 2.61, 0.394], [6.378, 0.899, 1.835], [0.889, 3.275, 9.478], [10.707, 7.006, 6.831], [4.391, 7.531, 8.356], [8.038, 7.744, 3.863]], "Ge": [[13.466, 4.983, 13.477], [2.542, 4.646, 10.633], [7.657, 8.062, 12.387], [10.042, 13.157, 8.019], [4.107, 9.951, 2.811], [6.459, 5.912, 12.829], [4.538, 10.373, 11.193], [13.54, 10.342, 11.675], [0.9, 10.881, 9.462], [7.406, 4.67, 1.246], [0.74, 5.72, 6.922], [4.117, 9.756, 7.23], [4.553, 3.549, 9.724], [9.812, 2.174, 2.881], [7.04, 13.458, 11.607], [11.426, 9.358, 10.814], [9.289, 1.825, 9.267], [0.426, 7.151, 8.842], [1.804, 10.315, 3.705], [9.995, 11.085, 9.607], [2.402, 4.763, 13.074], [5.148, 10.506, 4.993], [8.335, 1.975, 12.426], [4.94, 1.176, 10.383], [5.217, 12.976, 4.9], [0.57, 12.437, 3.294], [7.064, 0.995, 5.881], [2.363, 6.86, 5.459], [7.048, 8.457, 6.896], [6.333, 4.945, 10.592], [3.484, 0.134, 8.65], [3.16, 8.343, 11.826], [10.819, 0.409, 4.389], [12.56, 1.311, 5.927], [3.322, 0.487, 6.122], [11.948, 7.06, 10.113], [3.353, 11.256, 9.115], [2.609, 6.981, 9.888], [0.257, 9.283, 7.642], [4.968, 7.87, 1.763], [1.113, 0.721, 4.829], [1.411, 7.035, 1.83], [4.134, 6.648, 13.364], [2.055, 9.303, 5.945], [11.722, 12.007, 3.202]], "Se": [[7.461, 2.123, 3.594], [10.252, 8.465, 12.819], [1.076, 8.695, 12.979], [13.15, 5.343, 2.273], [4.524, 2.518, 5.492], [1.13, 13.013, 0.999], [12.398, 12.886, 7.302], [11.727, 13.489, 11.256], [7.523, 9.952, 4.745], [9.224, 2.993, 7.092], [1.584, 0.956, 10.01], [0.045, 8.903, 2.874], [12.736, 2.599, 13.301], [12.238, 5.343, 5.807], [6.784, 9.189, 0.782], [7.079, 0.51, 9.113], [2.957, 2.516, 0.052], [11.511, 9.334, 6.585], [6.592, 6.994, 9.311], [9.894, 4.333, 3.966], [10.129, 8.167, 2.694], [8.508, 6.561, 5.933], [7.877, 10.197, 8.515], [9.917, 5.115, 0.171], [9.119, 12.82, 5.646], [7.346, 12.45, 1.217], [12.142, 3.552, 9.505], [8.517, 3.857, 10.76], [4.495, 6.125, 6.367], [6.242, 6.317, 3.124], [0.857, 2.654, 3.478], [10.926, 11.971, 0.972], [9.953, 6.515, 8.993], [8.724, 11.528, 11.644], [4.246, 0.135, 2.724], [1.576, 3.484, 7.108], [2.861, 5.857, 3.402], [3.818, 11.995, 12.772], [6.234, 2.618, 0.076]]}}, "run_times": ["melt and quench on a learned NEP in LAMMPS, and an anneal on PET-MAD-S 1.6, 6 runs (100 atoms): 1,184 to 1,480 s each on 4 vCPUs (AMD EPYC).", "r²SCAN+rVV10 relaxation in VASP, 6 runs (100 atoms): 377 to 938 s each on 16 vCPUs (AMD EPYC, Intel Xeon).", "r²SCAN response to a field in VASP, with no result, 3 runs: 71 to 136 s each on 16 vCPUs (AMD EPYC).", "r²SCAN+rVV10 elastic constants in VASP, 6 runs (100 atoms): 563 to 1,208 s each on 16 vCPUs (AMD EPYC, Intel Xeon).", "HSE06 levels in VASP, 4 runs (100 atoms): 163 to 517 s each on 16 vCPUs (AMD EPYC).", "r²SCAN optical spectrum in VASP, 4 runs (100 atoms): 531 to 716 s each on 16 vCPUs (AMD EPYC).", "r²SCAN response to a field in VASP (100 atoms): 2,221 s on 16 vCPUs (AMD EPYC).", "r²SCAN+rVV10 force constants in VASP (100 atoms): 577 s on 16 vCPUs (AMD EPYC)."]}